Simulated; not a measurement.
{"formula": "VNi5Ir6", "space_group": "Immm", "property": "electric field gradients and quadrupole couplings", "method": {"name": "r²SCAN", "program": "our DFT code", "known_error": "These runs use our DFT code's usual PAW data, as the ground state did."}, "notes": ["The gradients are for atoms at rest. Vzz is the tensor's principal value of largest size. A coupling is the size of eQVzz/h, for the isotope's tabulated quadrupole moment Q (Stone, IAEA, INDC(NDS)-0833, 2021). A site's number counts its element's sites in the structure's order.", "Spin–orbit coupling is left out, which can move the gradients at and beside Ir. In our tests it moved some heavy elements' by next to nothing, and Bi's in Bi₂Se₃ by over half.", "The gradients are those of the magnetic state, whose order, uneven filling of the orbitals or slight distortion can give a site a gradient or an asymmetry that the structure's symmetry forbids. Where it makes a site's atoms differ, the largest is given. An NQR line leaves out the hyperfine field of that order, which would split it."], "caution": "Some of these results are doubtful; see the notes after them.", "structure": {"cell": {"a": 3.778, "b": 7.08, "c": 11.322}, "sites": [["V", "2a", 0, 0, 0], ["Ni", "2d", 0.5, 0, 0.5], ["Ni", "4i", 0, 0, 0.3345], ["Ni", "4j", 0.5, 0, 0.1615], ["Ir", "4h", 0, 0.2487, 0.5], ["Ir", "8l", 0, 0.2492, 0.1675]], "relaxed_in": "r²SCAN", "starting_structure": "a calculated one from the Alexandria database"}, "values": {"sites": {"V": {"Vzz_1e21_V_per_m2": -1.17, "asymmetry": 0.0, "isotope": "51V", "quadrupole_coupling_size_MHz": 1.47, "highest_NQR_line_MHz": 0.315}, "Ni1": {"Vzz_1e21_V_per_m2": -2.36, "asymmetry": 0.06, "isotope": "61Ni", "quadrupole_coupling_size_MHz": 9.26, "highest_NQR_line_MHz": 4.63}, "Ni2": {"Vzz_1e21_V_per_m2": 1.26, "asymmetry": 0.51, "isotope": "61Ni", "quadrupole_coupling_size_MHz": 4.94, "highest_NQR_line_MHz": 2.57}, "Ni3": {"Vzz_1e21_V_per_m2": -0.87, "asymmetry": 0.57, "isotope": "61Ni", "quadrupole_coupling_size_MHz": 3.39, "highest_NQR_line_MHz": 1.78}, "Ir1": {"Vzz_1e21_V_per_m2": 8.43, "asymmetry": 0.23, "Vzz_axis": "along b", "isotope": "191Ir", "quadrupole_coupling_size_MHz": 166, "highest_NQR_line_MHz": 83.9}, "Ir2": {"Vzz_1e21_V_per_m2": 8.31, "asymmetry": 0.23, "Vzz_axis": "along b", "isotope": "191Ir", "quadrupole_coupling_size_MHz": 164, "highest_NQR_line_MHz": 82.7}}}, "ground_state": {"method": "r²SCAN", "program": "our DFT code", "energy_above_hull_meV_per_atom": 83, "magnetic_order": "ferrimagnetic"}, "notes_on_the_results": {"notes": ["By Löwdin's projections in our DFT code, Ir1's d orbitals hold 7.96 electrons, and dxy + dx²−y² − (dxz + dyz)/2 − dz² is −0.08, with z along the axis of Vzz; Ir2's d orbitals hold 7.99 electrons, and dxy + dx²−y² − (dxz + dyz)/2 − dz² is −0.11, with z along the axis of Vzz. These counts move charge from anions to cations, so they compare only between sites with like neighbours, and to about 0.03 electron. A positive imbalance makes Vzz more positive, but uneven p orbitals, which aren't counted, often outweigh it.", "The gradient at Ir1 and Ir2 is less sure than the known error says.", "The gradient at Ni1, Ni2 and Ni3 is less sure than the known error says. In our repeats of gradients over 0.3 × 10²¹ V/m² that passed our other checks, our DFT code's and VASP's sizes differed by over a quarter at 17 of 48 sites of Ni, against 4% of the sites of most other elements.", "At V, Ni1, Ni2 and Ni3, a coarser mesh of k-points may change the gradient by up to a quarter, or by 0.04 × 10²¹ V/m² where it is small.", "The remaining notes are on the crystal's structure and ground state.", "DFT often gives a metal weak moments that the real one lacks, so this one's may not be real."]}, "run_times": {"this_property": ["Our DFT code, r²SCAN single point with electric field gradients (12 atoms, 1,152 k-points, spin-polarised): 74 s on 16 vCPUs (Intel Xeon).", "Our DFT code, r²SCAN single point with electric field gradients on a coarser k-mesh as a check (12 atoms, 540 k-points, spin-polarised): 2.8 min on 4 vCPUs (Intel Xeon).", "Our DFT code, r²SCAN single point (12 atoms, 768 k-points, spin-polarised): 54 s on 16 vCPUs (AMD EPYC).", "Together these used 45 vCPU-minutes."]}}